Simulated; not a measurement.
{"subject": "GaP with O on 6.25% of the P sites (1.5×10²¹ cm⁻³)", "series": ["Dopants on 6.25% of the P sites of GaP (1.5×10²¹ cm⁻³)", "O on P in GaP"], "host": {"name": "GaP", "space_group": "F-43m", "conventional_vectors_ang": {"a": [5.452, 0.0, 0.0], "b": [0.0, 5.452, 0.0], "c": [0.0, 0.0, 5.452]}, "about": "Its lattice was relaxed beforehand in our DFT code, with r²SCAN.", "conduction_edge_at": "0.86 of the way from Γ to X", "valence_edge_at": "Γ"}, "cell": {"about": "One neutral dopant in a periodic cell with the undoped lattice, so the dopants form an ordered array, all of them substitutional, with no pairs, clusters or compensating defects. It doesn't show whether so much can be dissolved, or how much of it would be active in a real sample. In particular, one neutral dopant can't form a negative DX centre by taking another's electron.", "formula": "Ga16P15O", "nearest_dopants_apart_ang": 9.4, "vectors_ang": [[-5.452, 5.452, 5.452], [5.452, -5.452, 5.452], [5.452, 5.452, -5.452]]}, "structure": {"method": "r²SCAN in VASP 6.6.1 (our patched build), on a k-mesh of 3×3×3, through Γ, with our own optimiser. PBEsol first relaxed 6 starts with no symmetry in a cell of 64 atoms: the dopant on its site, with its neighbours moved out or in, with a bond broken in either of two ways, and shaken. r²SCAN then relaxed the lowest few there, each with the symmetry that it nearly had, and the best once more with no symmetry and a bond stretched. The lowest, and up to three others that might be lower at this concentration, were then relaxed in this cell. A form with less symmetry is taken only if it's lower by about 0.03 eV. In r²SCAN, a dopant whose valence differs from the replaced atom's began with a moment, and unless one is given lost it, or was lower without it. A hybrid's own relaxation, which wasn't run, might trap a carrier that this leaves free.", "site": "P site, beside 4 Ga", "point_group": "-43m", "keeps_the_site's_symmetry": true, "dopant's_move_ang": 0.0, "bonds_ang": ["Ga 2.150", "Ga 2.150", "Ga 2.150", "Ga 2.150"], "the_replaced_atom's_bonds_ang": ["Ga 2.361", "Ga 2.361", "Ga 2.361", "Ga 2.361"], "atoms_near_the_dopant_ang": ["O 0.000 0.000 0.000", "Ga 1.241 1.241 -1.241", "Ga 1.241 -1.241 1.241", "Ga -1.241 1.241 1.241", "Ga -1.241 -1.241 -1.241", "P -0.005 -2.687 2.687", "P -0.005 2.687 -2.687", "P -2.687 -0.005 2.687", "P 2.687 2.687 0.005", "P 2.687 0.005 2.687", "P -2.687 2.687 -0.005", "P 0.005 2.687 2.687", "P 0.005 -2.687 -2.687", "P 2.687 -0.005 -2.687", "P 2.687 -2.687 -0.005", "P -2.687 0.005 -2.687", "P -2.687 -2.687 0.005"]}, "lattice_strain": {"method": "r²SCAN in VASP 6.6.1 (our patched build): the doped cell's stress, less the undoped cell's and corrected for the plane waves' cutoff and the forces left on its atoms, over the host's stiffness. This is the strain that would free the cell, to first order, averaged over the dopant's orientations. It includes the free carriers' own effect. The bands below are at the undoped lattice, and the gap's further change is the undoped host's under this strain, in r²SCAN.", "known_error": "Against measured lattices, for 17 dopants in Si, Ge, diamond, GaAs, GaSb and two oxides, the median error in the strain over the dopants' density was 0.25 Å³, or 9%, with every sign right, which passed our check. In those oxides, Nb's in SrTiO₃ was 1% too large, and Sn's in In₂O₃ 37% too small. It has no layered host.", "mean_linear_strain_percent": -0.788, "linear_strain_over_the_dopants'_density_ang3": -5.11, "gap's_further_change_eV": -0.04}, "bands": {"method": "Each method is a self-consistent run in VASP 6.6.1 (our patched build) on the structure above, with a Gaussian smearing of 0.08 eV and no spin–orbit coupling. Our own script unfolds its orbitals by projecting them on the host's Bloch states. A doped cell's band edge is where most of the weight of the host's edge state has gone, so the dopant's own states may lie in the gap beyond it. Where the dopant splits degenerate states, an edge or valley is the mean of those that fold onto one k-point of the cell. Changes are from the same cell with no dopant, and an edge's own shift is against the mean potential at the cores of the host's atoms beyond the dopant's neighbours. A share on an atom is that of the weight within all the atoms' spheres. Carriers count as free where over half of their orbital (or 35%, if that gives a whole number of them) lies on the host's few states nearest the edge, or nearly all on its nearest dozen, and the edge itself holds some. Two filled orbitals that share one such state evenly count as one. The plane waves reach 430 eV, with the PAW files Ga_d_GW, O_GW and P_GW. The array folds host states near the conduction edge onto each other, and the dopant's self-consistent potential mixes them. The scattering potential is the root-mean-square matrix element between those that first become nearly level, about 0.03 eV from the edge and 1.15 Å⁻¹ apart, times the cell's volume. Where a second band is nearly level at the same wavevector, the mean includes the element with it too, which may be zero by symmetry. In the Born approximation the rate of scattering between them goes as its square. It isn't a mobility, and says nothing of scattering between other states. It's left out where the dopant mixes them strongly with further levels. Levels are from the doped cell's valence edge, and their ranges are over the k-points that were run. The dopant's own are the states with over a quarter of their weight on it, within the energies that were looked at.", "known_error": "Which of a dopant's carriers are bound, and its own levels, weren't checked against measurements, and one dopant in a cell can't be a mixture of charge states. Mo on 6.25% of In₂O₃'s In sites has no free electrons here in HSE06, though measured Mo-doped films have 2 to 5×10²⁰ cm⁻³. In our tests on F in ZnO and Al in Si, a cutoff of 620 eV with finer grids moved the meta-GGAs' change of gap, Fermi level and mass by at most 1%. For Al in 54 atoms of Si, a finer k-mesh moved HSE06's by 3%, 1% and under 1%. The array's shape matters. For 147 dopants in two shapes of cell, scaled to one concentration, r²SCAN's change of gap differed by a median of 0.012 eV (28% of it), and for one in ten by over 0.04 eV, or more than its own size. ", "HSE06, a screened hybrid": {"k_mesh": "2×2×2, shifted off Γ", "spin": "It was started with a moment, and the array's moments are all parallel. An edge's level is the two spins' mean.", "outcome": "It gives no free carriers to the host's bands. The Fermi level lies in a partly filled band of the dopant's own making.", "moment_bohr_magnetons": {"in_the_dopant's_sphere": 0.01, "in_its_neighbours'": 0.12}, "undoped_gap_eV": 2.263, "gap_change_eV": 0.244, "conduction_edge": {"shift_eV": 0.099, "weight_kept_percent": 83, "on_the_dopant_percent": 0.4, "split_in_the_minority_spin_between": [{"shift_eV": -0.788, "weight_percent": 10}, {"shift_eV": 0.115, "weight_percent": 82}], "minority_spin_over_majority_eV": 0.031}, "valence_edge": {"shift_eV": -0.145, "weight_kept_percent": 88, "on_the_dopant_percent": 1.8, "minority_spin_over_majority_eV": 0.013}, "next_valleys": [{"band": "conduction", "at": "L", "from_the_edge_when_undoped_eV": 0.238, "change_eV": null}, {"band": "conduction", "at": "Γ", "from_the_edge_when_undoped_eV": 0.505, "change_eV": null}], "scattering_potential_for_electrons_eV_ang3": 62.0, "impurity_bands_in_the_gap": [{"spin": "majority", "range_at_its_few_k_points_eV": [0.94, 1.76], "on_the_dopant_percent": 9, "on_its_neighbours_percent": 40, "can_hold_electrons": 1}, {"spin": "minority", "range_at_its_few_k_points_eV": [1.2, 2.02], "on_the_dopant_percent": 8, "on_its_neighbours_percent": 39, "can_hold_electrons": 1}], "energies_looked_at_eV": [-1.1, 5.4], "notes": ["Its k-mesh is too coarse to give a wide band's mean level or filling, and may part one such band into several entries."]}, "r²SCAN, a meta-GGA": {"k_mesh": "6×6×6, shifted off Γ", "spin": "It was started with a moment, and lost it.", "outcome": "It gives no free carriers to the host's bands. The Fermi level lies in a partly filled band of the dopant's own making.", "undoped_gap_eV": 1.848, "gap_change_eV": 0.248, "conduction_edge": {"shift_eV": 0.102, "weight_kept_percent": 85, "on_the_dopant_percent": 0.3, "split_between": [{"shift_eV": -0.814, "weight_percent": 9}, {"shift_eV": 0.102, "weight_percent": 85}]}, "valence_edge": {"shift_eV": -0.146, "weight_kept_percent": 87, "on_the_dopant_percent": 2.0}, "next_valleys": [{"band": "conduction", "at": "L", "from_the_edge_when_undoped_eV": 0.186, "change_eV": null}, {"band": "conduction", "at": "Γ", "from_the_edge_when_undoped_eV": 0.485, "change_eV": null}], "scattering_potential_for_electrons_eV_ang3": 59.0, "impurity_bands_in_the_gap": [{"mean_eV": 1.36, "range_eV": [0.76, 1.55], "filled_percent": 50, "on_the_dopant_percent": 8, "on_its_neighbours_percent": 38, "can_hold_electrons": 2}], "energies_looked_at_eV": [-1.1, 4.9], "notes": ["It may also have a state with a moment, as another method does. Their energies weren't compared."]}, "TASK, a meta-GGA made for band gaps": {"k_mesh": "6×6×6, shifted off Γ", "spin": "It was started with a moment, and the array's moments are all parallel. An edge's level is the two spins' mean.", "outcome": "It gives no free carriers to the host's bands. The Fermi level lies in a partly filled band of the dopant's own making.", "moment_bohr_magnetons": {"cell": 0.82, "in_the_dopant's_sphere": -0.01, "in_its_neighbours'": 0.26}, "undoped_gap_eV": 2.369, "gap_change_eV": 0.249, "conduction_edge": {"shift_eV": 0.089, "weight_kept_percent": 84, "on_the_dopant_percent": 0.4, "split_in_the_minority_spin_between": [{"shift_eV": -0.708, "weight_percent": 11}, {"shift_eV": 0.13, "weight_percent": 82}], "minority_spin_over_majority_eV": 0.082}, "valence_edge": {"shift_eV": -0.16, "weight_kept_percent": 88, "on_the_dopant_percent": 1.9, "minority_spin_over_majority_eV": 0.022}, "next_valleys": [{"band": "conduction", "at": "L", "from_the_edge_when_undoped_eV": 0.239, "change_eV": null}, {"band": "conduction", "at": "Γ", "from_the_edge_when_undoped_eV": 0.808, "change_eV": null}], "impurity_bands_in_the_gap": [{"spin": "majority", "mean_eV": 1.6, "range_eV": [1.05, 1.77], "filled_percent": 91, "on_the_dopant_percent": 9, "on_its_neighbours_percent": 39, "can_hold_electrons": 1}, {"spin": "minority", "mean_eV": 1.99, "range_eV": [1.48, 2.17], "filled_percent": 9, "on_the_dopant_percent": 8, "on_its_neighbours_percent": 38, "can_hold_electrons": 1}], "energies_looked_at_eV": [-1.2, 5.4]}, "LAK, a meta-GGA made for gaps and bonding": {"k_mesh": "6×6×6, shifted off Γ", "spin": "It was started with a moment, and lost it.", "outcome": "It gives no free carriers to the host's bands. The Fermi level lies in a partly filled band of the dopant's own making.", "undoped_gap_eV": 2.241, "gap_change_eV": 0.242, "conduction_edge": {"shift_eV": 0.102, "weight_kept_percent": 86, "on_the_dopant_percent": 0.2, "split_between": [{"shift_eV": -0.894, "weight_percent": 9}, {"shift_eV": 0.102, "weight_percent": 86}]}, "valence_edge": {"shift_eV": -0.14, "weight_kept_percent": 88, "on_the_dopant_percent": 1.9}, "next_valleys": [{"band": "conduction", "at": "L", "from_the_edge_when_undoped_eV": 0.234, "change_eV": null}, {"band": "conduction", "at": "Γ", "from_the_edge_when_undoped_eV": 0.657, "change_eV": null}], "scattering_potential_for_electrons_eV_ang3": 66.0, "impurity_bands_in_the_gap": [{"mean_eV": 1.66, "range_eV": [1.12, 1.83], "filled_percent": 50, "on_the_dopant_percent": 8, "on_its_neighbours_percent": 40, "can_hold_electrons": 2}], "energies_looked_at_eV": [-1.1, 5.2], "notes": ["It may also have a state with a moment, as another method does. Their energies weren't compared."]}}, "run_times": ["PBEsol relaxation of a doped cell in VASP, 6 runs (64 atoms): 218 to 569 s each on 8 vCPUs (AMD EPYC).", "r²SCAN relaxation of a doped cell in VASP, 2 runs (64 atoms): 1,297 to 5,207 s each on 32 vCPUs (AMD EPYC).", "r²SCAN relaxation of a doped cell in VASP (32 atoms): 658 s on 8 vCPUs (Intel Xeon).", "r²SCAN bands of the doped cell in VASP (32 atoms): 746 s on 16 vCPUs (Intel Xeon).", "r²SCAN relaxation of a doped cell in VASP (32 atoms): 518 s on 16 vCPUs (AMD EPYC).", "r²SCAN stress of the doped cell in VASP (32 atoms): 1,789 s on 16 vCPUs (AMD EPYC).", "r²SCAN stress of the undoped cell in VASP (32 atoms): 496 s on 16 vCPUs (AMD EPYC).", "r²SCAN bands of the doped cell in VASP (32 atoms): 721 s on 32 vCPUs (AMD EPYC).", "r²SCAN bands of the undoped cell in VASP (32 atoms): 323 s on 32 vCPUs (AMD EPYC).", "TASK bands of the doped cell in VASP (32 atoms): 628 s on 32 vCPUs (Intel Xeon).", "TASK bands of the undoped cell in VASP (32 atoms): 273 s on 32 vCPUs (Intel Xeon).", "LAK bands of the doped cell in VASP (32 atoms): 665 s on 32 vCPUs (AMD EPYC).", "LAK bands of the undoped cell in VASP (32 atoms): 352 s on 32 vCPUs (AMD EPYC).", "HSE06 bands of the doped cell in VASP (32 atoms): 2,158 s on 32 vCPUs (Intel Xeon).", "HSE06 bands of the undoped cell in VASP (32 atoms): 2,128 s on 32 vCPUs (Intel Xeon)."]}